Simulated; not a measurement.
{"formula": "Cs2NpS2Cl2", "space_group": "I4/mmm", "property": "Bader charges", "method": {"name": "r²SCAN+rVV10, with Bader's analysis of the density", "program": "our DFT code", "known_error": "In our tests on over 100 crystals, our DFT code's and VASP's mean charges of an element differed by 0.01 e in the median, and by about 0.3 e at most, in perchlorates, where our DFT code's match a calculation with all the electrons."}, "notes": ["A Bader charge is not an oxidation state: in a salt it's usually smaller, and in an alloy it also counts how the atoms share the space.", "Our own script averages the atoms' charges, and gives any maximum of the density on a bond between two like atoms of a non-metal or metalloid to those atoms.", "The values leave out spin–orbit coupling.", "The remaining notes are on the crystal's structure and ground state.", "A partly filled 5f shell has several states in r²SCAN, and a calculation can end in one that is up to 0.1 eV per atom above the lowest, with another gap and another ranking of the magnetic orders.", "The ground state's moments on neptunium are the spins alone, without the orbital moments that spin–orbit coupling brings. The real moments on neptunium, and their order, may be quite different, or they may vanish.", "r²SCAN puts the filled 5f levels of neptunium too high and the empty ones too low, so the real gap may be much wider than r²SCAN's.", "r²SCAN+rVV10 can choose the wrong magnetic order, or give one to a crystal that really has none."], "caution": "The crystal's structure or ground state is in some doubt; see the notes after the results.", "structure": {"cell": {"a": 5.261, "c": 17.358}, "sites": [["Cs", "4e", 0, 0, 0.358], ["Np", "2a", 0, 0, 0], ["S", "4c", 0, 0.5, 0], ["Cl", "4e", 0, 0, 0.1574]], "relaxed_in": "r²SCAN+rVV10", "starting_structure": "a calculated one from the Alexandria database"}, "values": {"mean_charges_e": {"Cs": 0.84, "Np": 2.1, "S": -1.12, "Cl": -0.77}, "mean_basin_volumes_Å3": {"Cs": 38.3, "Np": 18.9, "S": 30.9, "Cl": 36.1}}, "ground_state": {"method": "r²SCAN+rVV10", "program": "our DFT code", "energy_above_hull_meV_per_atom": 53, "magnetic_order": "antiferromagnetic", "kind_of_order_is_decided_in_this_method": false}, "notes_on_the_results": {"notes": ["The basins leave out 4% of the cell, where the density is under 0.001 electrons per bohr³.", "The remaining notes are on the crystal's structure and ground state.", "The magnetic order is undecided, since the states that were compared may fill their orbitals differently."]}, "run_times": {"this_property": ["Our DFT code, r²SCAN+rVV10 single point with Bader charges (14 atoms, 96 k-points, spin-polarised): 89 s on 16 vCPUs (Intel Xeon)."]}}